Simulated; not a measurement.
{"formula": "KPbP", "space_group": "P6_3mc", "property": "spin–orbit splittings at the band edges", "method": {"name": "r²SCAN with spin–orbit coupling", "program": "dft", "known_error": "In our tests on 11 semiconductors with no atom heavier than tellurium, r²SCAN's split-off energies were typically 5% under the measured ones (in Carrier and Wei, arXiv:cond-mat/0403409), while its gaps are usually too narrow, and its spin splittings have had only one test against measurement (Sakano et al., arXiv:1205.3005)."}, "notes": ["The bands, and so the gap, were made self-consistent with spin–orbit coupling, with no atom moved.", "The ground state's gap with the coupling is from another run, whose band edges were sought in another way.", "Coordinates of k are in the reciprocal axes of the conventional cell."], "caution": "The crystal's structure or ground state is in some doubt; see the notes after the results.", "structure": {"cell": {"a": 4.14, "c": 12.367}, "sites": [["K", "2b", "1/3", "2/3", 0], ["Pb", "2a", 0, 0, 0.2264], ["P", "2b", "1/3", "2/3", 0.3329]], "relaxed_in": "r²SCAN+rVV10", "starting_structure": "a calculated one, made by putting other elements into a structure from the Materials Project or the Crystallography Open Database and relaxing it with the learned potential PET-OMat"}, "values": {"r²SCAN_gap_without_the_coupling_eV": 0.79, "r²SCAN_gap_with_the_coupling_eV": 0.66, "valence_top_at": "near k = (0.04, 0.03, 0)", "conduction_bottom_at": "near k = (0.02, 0, 0)", "valence_spin_splitting_meV": 49, "conduction_spin_splitting_meV": 140, "conduction_spin_splitting_coefficient_α_eV_Å": 2.0}, "ground_state": {"method": "r²SCAN+rVV10", "program": "dft", "energy_above_hull_meV_per_atom": 5, "magnetic_order": "none"}, "notes_on_the_results": {"notes": ["Without the coupling, neither edge is a threefold level that lies clear of the other bands, so no split-off energy is given.", "Spins at the valence edge: the band's two branches lie 49 meV apart. The edge lies 0.106 Å⁻¹ from Γ, where time reversal makes them meet, and 113 meV higher than the band there. That is more than the splitting, so the edge has been moved by something else, and no linear coefficient describes it. Close to Γ the band's branches part by 2αk, with α of 0.52 eV Å across [0 0 1] and next to nothing along it, which doesn't count as the edge's.", "Spins at the conduction edge: the band's two branches lie 136 meV apart. The edge lies 0.036 Å⁻¹ from Γ, where time reversal makes them meet, and 35 meV lower than the band there. Near Γ they part by 2αk, with a linear coefficient α of 1.96 eV Å across [0 0 1] and next to nothing along it. The spins circle round the point at right angles to k, in Rashba's pattern. Their component along any one axis makes up at most 50% of their squared length, with each direction of k weighted by its splitting squared. Rashba's pattern makes up 100% of the spins' squared length, with the same weights.", "The remaining notes are on the crystal's structure and ground state.", "Spin–orbit coupling narrows the gap in r²SCAN+rVV10 little, if at all. In our tests on such compounds of Pb, Bi or Po, that gap was typically 20 to 30% narrower than HSE06's, which may itself be too wide."]}, "run_times": {"this_property": ["r²SCAN single point, 2 runs (6 atoms): 6 s (72 k-points) and 9 s (243 k-points) on 4 vCPUs.", "r²SCAN single point with band energies, 2 runs (6 atoms, 192 k-points): 8 s (bands at 13 k-points) and 13 s (bands at 88 k-points) on 4 vCPUs (Intel Xeon).", "r²SCAN+SOC single point with band energies (6 atoms, 147 k-points, with a search for the band edges over many further k-points): 12 s on 16 vCPUs (AMD EPYC).", "Together these used 5.6 vCPU-minutes."]}}